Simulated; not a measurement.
{"formula": "CuHg2AlSe4", "space_group": "I-4", "property": "self-trapping of a carrier as a small polaron", "of": {"carrier": "hole"}, "method": {"name": "r²SCAN+rVV10 supercell at one k-point, searched from several distortions in PBEsol, with the carrier's self-interaction avoided by taking its energy from an orbital of the distorted, neutral cell and its forces from a run with a twentieth of it", "program": "VASP 6.6.1, with our DFT code for the permittivities", "known_error": "In 34 cases in oxides and halides, of which only three were free holes, it agreed with measurement on whether a carrier traps itself."}, "notes": ["A starting distortion around a single atom was calculated for Cu and Se, and for no other element.", "Only a few of the crystal's bonds and sites were distorted, so a trap elsewhere isn't ruled out.", "The values leave out spin–orbit coupling.", "The remaining notes are on the crystal's structure and ground state.", "r²SCAN+rVV10 puts Cu's and Ag's filled d levels too high, so such a compound's gap is typically 0.6 to 1.1 eV too narrow, and can close."], "structure": {"cell": {"a": 5.887, "c": 11.466}, "sites": [["Cu", "2a", 0, 0, 0], ["Hg", "2b", 0, 0, 0.5], ["Hg", "2c", 0, 0.5, 0.25], ["Al", "2d", 0, 0.5, 0.75], ["Se", "8g", 0.21, 0.2506, 0.8758]], "relaxed_in": "r²SCAN+rVV10", "starting_structure": "a calculated one from the Alexandria database"}, "values": {"trapping_energy_eV": 0.0}, "ground_state": {"method": "r²SCAN+rVV10", "program": "our DFT code", "energy_above_hull_meV_per_atom": 7, "magnetic_order": "none"}, "notes_on_the_results": {"notes": ["The supercell has 48 atoms, and its images lie 10.9 Å apart. In that cell, at one mean-value k-point, away from Γ, VASP relaxed five starting distortions with PBEsol, in which none bound the hole, and then the likeliest of them with r²SCAN+rVV10. In r²SCAN+rVV10, at that k-point, the undistorted cell's highest filled orbital is 53% on Cu, 41% on Se and 7% on Hg, counting only what lies within spheres about the atoms.", "No self-trapped hole was found. From the likeliest starting structure it spread too far to count as localised in both functionals, even when the forces that it exerts on the atoms were artificially increased. So the trapping energy is given as 0. A large polaron, wider than the cell, isn't ruled out."]}, "run_times": {"this_property": ["Our DFT code, r²SCAN single point, 2 runs (8 atoms): 8 s (4×4×4 k-mesh) and 17 s (200 k-points) on 4 vCPUs (AMD EPYC).", "Our DFT code, r²SCAN single point with band energies, 3 runs (8 atoms, 128 k-points): from 13 s (bands at 3 k-points) to 29 s (bands at 97 k-points) on 4 vCPUs (AMD EPYC), summing to 55 s.", "Our DFT code, r²SCAN DFPT permittivity and Born charges with their ground state (8 atoms, 4×4×4 k-mesh): 3.1 min on 16 vCPUs (AMD EPYC).", "Our DFT code, r²SCAN DFPT Γ-point phonons with their ground state (8 atoms, 4×4×4 k-mesh): 12 min on 16 vCPUs (AMD EPYC)."]}}